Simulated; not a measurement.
{"material": "amorphous In₃₁Si₂₇Zn₂₃Sn₁₉ oxide", "family": "amorphous oxide semiconductors", "design": {"base": "In", "second": "Zn", "second_percent": 23, "third": "Sn", "third_percent": 19, "fourth": "Si", "fourth_percent": 27}, "nominal_atomic_percent": {"In": 11.85, "O": 61.76, "Si": 10.33, "Sn": 7.27, "Zn": 8.8}, "method": "One cell of this glass, which learned potentials quenched from the melt and DFT then relaxed. One cell's values scatter about the glass's. Springs kept the hot anions from pairing. So fast a quench leaves more disorder than a real glass has, and the composition may really crystallise or unmix. VASP then calculated the cells in r²SCAN+rVV10 at one k-point, without spin. A cell counts as relaxed if no force is over 0.15 eV/Å. A learned potential proposes how the ions follow a strain or a field, and directions in which it slides are pinned. That can leave one cell's modulus a fifth too high. The moduli are Voigt's averages, an upper bound. Neighbours are counted within 1.32 times the cation's usual distance to its three nearest anions, and their means are over the cations. The mean bond length averages each kind of bond's median. The formation energy is from the elements' crystals and molecules, whose runs had their own cutoff and k-meshes, with no correction. The electrons' responses are plain r²SCAN's. The spectrum is of independent electrons on a finer mesh, with the empty bands raised by HSE06's shift. Tauc's line is fitted where α is 30,000 to 200,000 per cm, and no gap is given where it ends well below the cells' lowest transitions. The index is at 633 nm, from ε∞ in a finite field, with that spectrum's dispersion.", "check_against_measurements": {"summary": "Against measurements on dense films and bulk glasses of oxides and oxynitrides, this method's mean error, and its root-mean-square error in a change, were: density 1% low and 5% (45 cases); Young's modulus 18% low and 21% (29 cases); index 1% high and 3% (34 cases); dielectric constant κ 3% low and 37% (76 cases); Tauc gap 13% low and 23% (31 cases, and 1 with no value). Over amorphous materials of all sorts, they were 1% high and 2% for 50 bond lengths, and 1% high and 13% for 53 coordination numbers. No formation energy or thermal conductivity was compared.", "properties": {"density": {"bar": "met", "least_change_taken_as_resolved": "12%"}, "Young's modulus": {"bar": "missed, with an error in a change of 21% (23% among films), against a bar of 11% and 64% for predicting no change", "least_change_taken_as_resolved": "26%"}, "refractive index": {"bar": "missed, with an error in a change of 4.1% among films, against a bar of 3.5% and 19% for predicting no change", "least_change_taken_as_resolved": "7%"}, "dielectric constant κ": {"bar": "missed, with an error in a change of 37% (45% among films), against a bar of 15% and 90% for predicting no change", "least_change_taken_as_resolved": "57%"}, "mean bond length": {"bar": "missed, with an error in a change of 2.7% among films, against a bar of 2% and 22% for predicting no change", "least_change_taken_as_resolved": "4%"}, "mean coordination number": {"bar": "missed, with an error in a change of 13% (15% among films), against a bar of 10% and 69% for predicting no change", "least_change_taken_as_resolved": "17%"}}}, "atoms_in_the_cell": {"In": 12, "O": 63, "Si": 11, "Sn": 7, "Zn": 9}, "density_g_per_cm3": 5.031, "youngs_modulus_gpa": 80.202, "mean_coordination": 4.744, "mean_bond_length_angstrom": 1.966, "formation_energy_ev_per_atom": -2.097, "bulk_modulus_gpa": 73.562, "shear_modulus_gpa": 30.419, "failures": [], "structure_from_the_learned_potential": {"cubic_cell_side_angstrom": 11.11, "positions_angstrom": {"In": [[7.146, 0.227, 8.507], [2.101, 3.745, 9.341], [6.976, 4.853, 7.778], [4.336, 9.175, 0.697], [0.525, 1.342, 3.181], [5.294, 5.101, 3.034], [4.009, 5.62, 5.837], [8.927, 3.644, 2.919], [1.498, 3.154, 6.312], [6.366, 7.005, 10.466], [1.829, 8.651, 6.737], [8.817, 7.929, 8.068]], "O": [[0.686, 7.795, 10.968], [10.708, 0.677, 7.723], [3.506, 3.511, 5.655], [3.416, 5.849, 3.796], [11.089, 5.271, 0.198], [9.637, 10.52, 4.893], [8.853, 2.627, 4.992], [8.926, 10.333, 0.786], [4.643, 1.126, 6.192], [7.31, 0.763, 10.517], [2.339, 4.298, 1.58], [5.256, 0.607, 1.526], [6.543, 1.346, 4.427], [0.354, 1.803, 5.225], [0.171, 10.086, 9.717], [1.129, 2.803, 10.894], [9.788, 1.516, 11.012], [0.829, 6.53, 2.63], [4.682, 9.974, 4.891], [2.391, 9.867, 11.093], [6.968, 3.803, 3.276], [8.446, 8.346, 5.921], [0.81, 4.579, 4.994], [10.968, 9.111, 7.278], [3.35, 10.101, 7.148], [4.667, 7.844, 9.762], [5.905, 10.128, 7.362], [2.205, 1.577, 1.9], [8.882, 10.011, 8.473], [2.84, 6.837, 6.95], [10.751, 3.067, 2.24], [9.144, 4.771, 7.018], [2.649, 5.537, 10.052], [10.379, 8.032, 4.159], [8.529, 4.253, 0.842], [8.107, 1.535, 1.936], [6.197, 2.985, 0.551], [3.362, 9.68, 2.547], [9.615, 3.841, 9.411], [6.218, 8.359, 1.057], [6.181, 5.562, 1.129], [7.028, 6.914, 7.732], [3.585, 2.613, 10.886], [7.94, 1.155, 6.738], [0.173, 10.618, 2.534], [3.232, 7.284, 1.317], [10.153, 6.44, 8.729], [4.888, 10.573, 10.214], [6.502, 3.289, 6.385], [6.916, 4.965, 9.899], [5.848, 6.054, 4.942], [8.32, 7.774, 10.465], [2.627, 0.466, 4.323], [9.574, 5.578, 3.677], [0.577, 4.332, 7.889], [2.677, 2.435, 7.929], [2.279, 8.859, 4.673], [5.648, 1.872, 8.813], [2.194, 8.528, 8.9], [4.513, 3.064, 3.002], [4.801, 4.751, 7.762], [8.006, 8.952, 3.415], [9.554, 7.319, 1.688]], "Si": [[2.394, 2.792, 0.889], [1.341, 9.05, 10.172], [10.367, 6.867, 3.025], [7.334, 2.171, 5.537], [10.509, 10.294, 8.318], [3.229, 10.097, 4.109], [4.702, 10.624, 6.389], [6.98, 4.373, 0.324], [8.535, 0.759, 0.544], [9.131, 9.028, 4.576], [10.182, 4.853, 8.316]], "Sn": [[1.747, 6.157, 0.632], [6.209, 2.014, 2.545], [8.12, 8.72, 1.422], [10.315, 3.392, 0.15], [9.836, 0.988, 5.981], [5.232, 1.358, 10.774], [4.599, 2.765, 7.33]], "Zn": [[1.763, 4.793, 3.393], [1.718, 10.585, 1.569], [10.006, 6.818, 10.79], [3.831, 1.948, 4.379], [6.897, 7.331, 5.714], [10.105, 4.896, 5.39], [3.356, 6.779, 8.801], [2.644, 7.596, 3.163], [4.16, 9.525, 8.824]]}}, "structure_relaxed_by_dft": {"cubic_cell_side_angstrom": 11.073, "positions_angstrom": {"In": [[7.08, 0.197, 8.485], [2.15, 3.728, 9.314], [6.957, 4.83, 7.753], [4.344, 9.17, 0.686], [0.472, 1.3, 3.166], [5.263, 5.101, 3.006], [3.982, 5.591, 5.812], [8.891, 3.633, 2.921], [1.48, 3.093, 6.313], [6.343, 6.997, 10.385], [1.789, 8.63, 6.694], [8.796, 7.917, 8.048]], "O": [[0.71, 7.778, 10.962], [10.639, 0.722, 7.736], [3.479, 3.481, 5.63], [3.389, 5.804, 3.782], [0.006, 5.254, 0.189], [9.575, 10.508, 4.843], [8.825, 2.634, 4.988], [8.891, 10.294, 0.79], [4.663, 1.108, 6.158], [7.322, 0.811, 10.472], [2.336, 4.277, 1.585], [5.261, 0.588, 1.5], [6.533, 1.323, 4.394], [0.341, 1.758, 5.214], [0.149, 10.061, 9.718], [1.147, 2.788, 10.853], [9.813, 1.495, 11.007], [0.836, 6.492, 2.637], [4.67, 9.914, 4.848], [2.422, 9.863, 11.011], [6.929, 3.802, 3.281], [8.409, 8.338, 5.919], [0.811, 4.545, 5.018], [10.9, 9.124, 7.262], [3.32, 10.078, 7.097], [4.63, 7.848, 9.733], [5.889, 10.042, 7.311], [2.184, 1.555, 1.91], [8.825, 9.996, 8.478], [2.832, 6.838, 6.905], [10.728, 3.061, 2.253], [9.101, 4.743, 7.019], [2.679, 5.522, 10.031], [10.347, 8.006, 4.167], [8.517, 4.252, 0.852], [8.094, 1.542, 1.937], [6.184, 2.991, 0.558], [3.361, 9.68, 2.511], [9.572, 3.835, 9.405], [6.204, 8.338, 1.029], [6.172, 5.572, 1.123], [6.996, 6.896, 7.739], [3.591, 2.588, 10.854], [7.887, 1.146, 6.718], [0.19, 10.529, 2.522], [3.248, 7.266, 1.33], [10.141, 6.432, 8.696], [4.942, 10.551, 10.13], [6.465, 3.297, 6.343], [6.894, 4.956, 9.861], [5.812, 6.071, 4.913], [8.306, 7.754, 10.424], [2.607, 0.459, 4.335], [9.548, 5.551, 3.681], [0.588, 4.301, 7.885], [2.676, 2.379, 7.916], [2.257, 8.824, 4.638], [5.653, 1.896, 8.767], [2.149, 8.502, 8.844], [4.481, 3.053, 2.952], [4.763, 4.737, 7.74], [7.965, 8.893, 3.396], [9.538, 7.283, 1.686]], "Si": [[2.399, 2.769, 0.897], [1.335, 9.031, 10.139], [10.341, 6.839, 3.031], [7.299, 2.168, 5.512], [10.449, 10.296, 8.326], [3.212, 10.061, 4.078], [4.692, 10.569, 6.343], [6.971, 4.378, 0.324], [8.529, 0.761, 0.546], [9.088, 8.999, 4.562], [10.158, 4.835, 8.306]], "Sn": [[1.77, 6.134, 0.643], [6.185, 2.008, 2.534], [8.101, 8.67, 1.406], [10.304, 3.38, 0.161], [9.782, 0.977, 5.977], [5.248, 1.372, 10.723], [4.582, 2.746, 7.286]], "Zn": [[1.733, 4.739, 3.396], [1.724, 10.559, 1.532], [9.992, 6.793, 10.761], [3.788, 1.947, 4.327], [6.843, 7.338, 5.725], [10.062, 4.846, 5.392], [3.333, 6.766, 8.758], [2.632, 7.556, 3.167], [4.107, 9.515, 8.784]]}}, "run_times": ["melt and quench on the learned potential PET-MAD-S 1.6 (with VASP's single points, to correct its pressure), 6 runs (99 to 102 atoms): 2,225 to 6,795 s each on 16 vCPUs (AMD EPYC, Intel Xeon).", "r²SCAN+rVV10 relaxation in VASP, 6 runs (99 to 102 atoms): 562 to 3,397 s each on 16 vCPUs (AMD EPYC, Intel Xeon).", "r²SCAN response to a field in VASP, 4 runs (99 to 102 atoms): 1,547 to 2,931 s each on 16 vCPUs (AMD EPYC, Intel Xeon).", "r²SCAN+rVV10 force constants in VASP, 4 runs (99 to 102 atoms): 1,708 to 2,985 s each on 16 vCPUs (AMD EPYC).", "r²SCAN+rVV10 elastic constants in VASP, 6 runs (99 to 102 atoms): 2,018 to 3,317 s each on 16 vCPUs (AMD EPYC, Intel Xeon).", "HSE06 levels in VASP, 4 runs (99 to 102 atoms): 239 to 432 s each on 16 vCPUs (AMD EPYC).", "r²SCAN optical spectrum in VASP, 4 runs (99 to 102 atoms): 939 to 1,790 s each on 16 vCPUs (AMD EPYC, Intel Xeon)."]}